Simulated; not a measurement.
{"property": "binding of a point defect to a dislocation", "host": "BN", "host_structure": "zinc-blende", "dislocation": "perfect screw dislocation", "burgers_vector": "1/2⟨110⟩, 2.55 Å long", "line": "⟨110⟩", "form": "another bonding, which relaxed from the start 'shuffle set, in the middle of a six-membered ring' (rings as seen along the line)", "defect": "interstitial C", "series": ["Interstitials at the perfect screw dislocation (glide set) in c-BN, by defect", "Interstitial C at the dislocations of c-BN, by dislocation"], "definition": "The defect's energy in the perfect crystal less that at its best place found at the core, each over the same cell without it, so that a positive value means attraction. The defect is defined by the atoms added and removed, and may take any shape. The main value has the Fermi level at the middle of each method's own gap, and on each side the charge that HSE06 makes stable there, among those found. The cores' own bands keep their filling.", "cell": "A periodic cell of 576 atoms, 10.2 Å long along the line, has two straight dislocations of opposite sign. Each lies 13 Å from the nearest other, and the cell was strained to cancel its mean stress, except along the line. They were begun undissociated, and the cell is too small for widely split partials. One dislocation takes the defect.", "method": "Plane-wave PAW DFT in our DFT code, at 0 K, with no vibrations or spin–orbit coupling. Every run has a cutoff of 330 eV (the middle of its fade, and below the program's default for many elements) and Gaussian smearing of 0.01 eV. r²SCAN relaxed the structures, at its own lattice. The values in HSE06 and a dielectric-dependent r²SCAN hybrid (22.4% exact exchange, which is 1/ε∞ in r²SCAN) are single points on those. Each supercell's energy follows our DFT code's search for lower electronic states, magnetic ones included. The reference is a perfect supercell of 576 atoms with the same length along the line. Forces are under 0.02 eV/Å, at the k-point (¼, ¼, ¼). Charged cells have Kumagai and Oba's correction, with r²SCAN's static permittivity (a mean of 6.9), and the two cells are aligned by the potential at the atoms farthest from the cores. A charge counts only where our own test finds its carriers bound to the defect, and not spread through the cell or along a core. A carrier that only a hybrid's own relaxation would trap is missed.", "search": "At the core the learned potential PET-MAD made 91 relaxations, from unlike hollows and other places and from random leaps. At each charge of the main search another learned potential relaxed 71 starts. In 208 more in all, the interstitial had changed places with a near atom. DFT relaxed 19 structures: the lowest of those, and at other charges its own lowest. The perfect crystal was searched likewise, with 19 in DFT.", "known_errors": "This kind of calculation missed its small check against measurements. In Si, r²SCAN binds neutral O 44% and neutral B 90% more strongly than measured, and neutral Au 53% more weakly, though measurements average over sites. A weaker check of sites, mostly against images of nitride alloys, passed with 9 of 10: in eight cases in GaN, AlN and diamond (four from one experiment) r²SCAN puts the solute on the observed side of the core, as its size alone would, and in GaN it picks the dislocation that gathers more Al, but not the one that gathers more Mg. Binding energies in other hosts, and the charge levels, are unchecked. In 15 repeats, a cell with 1.8 times the atoms changed r²SCAN's binding by 0.025 eV (3%) on average, and by up to 0.08 eV (20%) for a charged dopant in GaAs. In 5, a longer line changed it by 0.016 eV (1%) on average. In 29 random cases, two searches from different seeds, one twice as wide and neither with exchanges of atoms, gave main values within 0.05 eV in 25. For a vacancy and an interstitial in SiC they differed by 0.6 and 0.7 eV (19 and 66%). In 6 cases the energy at some charge differed by over 0.1 eV, so the other charges and the levels are less sure. On 67 bindings in 14 semiconductors, r²SCAN in VASP differed by 0.024 eV (2%) on average, and at most by 0.18 eV (43%), for Cu in InP. That leaves out five in which VASP ended in another spin state, and those in which it gave no value. In 58 tests of r²SCAN, PBEsol and RPBE on small cells, these settings gave forces within 0.5% of those at 600 eV with the default cores.", "charge": {"at_the_core": 1, "in_the_perfect_crystal": 0}, "binding_energy_eV": {"r²SCAN": 4.46, "HSE06": 4.71, "dielectric-dependent r²SCAN hybrid": 4.74}, "agreement": "All find attraction. They span 0.28 eV, or 6% of their mean size.", "second_code": {"about": "r²SCAN single points on the same structures and k-points, in VASP at 520 eV with its own PAW files and from the same starting moments, with the charge 0 on both sides.", "binding_eV": {"VASP": 4.43, "our DFT code": 4.43}}, "by_charge": {"+2": {"r²SCAN at the core": "2 N + 1 B at 1.30–1.43 Å, 0.0 μB, but not stable while the clean core is neutral, so the core itself may hold these carriers", "r²SCAN in the perfect crystal": "2 N + 1 B at 1.34–1.38 Å, 0.0 μB"}, "+1": {"r²SCAN at the core": "2 N + 2 B at 1.37–1.55 Å, 1.0 μB", "r²SCAN in the perfect crystal": "1 N + 2 B at 1.23–1.51 Å, 1.0 μB", "binding_eV": {"r²SCAN": 5.05, "HSE06": 5.25}}, "0": {"r²SCAN at the core": "2 N + 2 B at 1.39–1.56 Å, 0.0 μB", "r²SCAN in the perfect crystal": "1 N + 2 B at 1.26–1.48 Å, 0.0 μB", "binding_eV": {"r²SCAN": 4.43, "HSE06": 4.58}}, "−1": {"r²SCAN at the core": "1 N + 3 B at 1.40–1.60 Å, 1.0 μB", "r²SCAN in the perfect crystal": "4 B at 1.56–1.59 Å, 1.0 μB", "binding_eV": {"r²SCAN": 5.29, "HSE06": 5.21}}, "−2": {"r²SCAN at the core": "1 N + 3 B at 1.42–1.63 Å, 0.0 μB", "r²SCAN in the perfect crystal": "4 B at 1.56–1.60 Å, 0.0 μB", "binding_eV": {"r²SCAN": 6.01, "HSE06": 5.99}}}, "charge_levels": {"about": "Transitions between the charges that count, in eV above the perfect crystal's valence edge, so with no shallow, hydrogen-like ones. HSE06 has only the charges that r²SCAN makes stable, or nearly so, in or near its gap, at the core or in the crystal. The core's are given only within the window in which the clean core stays neutral, as judged by the clean array's bands and by opening or forming a bond to trap two carriers, with like trials of one.", "r²SCAN": {"crystal's_gap": 5.0, "in_the_perfect_crystal": {"+2/+1": 0.43, "+1/0": 1.9, "0/−1": 3.32, "−1/−2": 3.62}, "window": [1.66, 3.68], "at_the_core": {"+1/−1": 2.49, "−1/−2": 2.9}, "binding_eV_with_the_Fermi_level_at_the_window's_ends": [5.05, 6.01]}, "HSE06": {"crystal's_gap": 5.79, "in_the_perfect_crystal": {"+2/+1": 1.12, "+1/0": 2.35, "0/−1": 3.92, "−1/−2": 4.18}, "window": [1.71, 4.51], "at_the_core": {"+1/0": 3.03, "0/−1": 3.29, "−1/−2": 3.4}, "binding_eV_with_the_Fermi_level_at_the_window's_ends": [5.25, 5.99]}}, "by_place": {"about": "r²SCAN's binding at each unlike place that it relaxed, with the charge 0 there and in the perfect crystal.", "columns": ["x from the core's middle (Å)", "y", "the clean site's volume (% over the crystal's)", "nearest atoms", "binding (eV)"], "rows": [[0.6, 0.0, 7.5, "2 N + 2 B at 1.39–1.56 Å", 4.43], [0.1, -0.2, 7.8, "2 N + 2 B at 1.40–1.50 Å", 4.38], [-0.6, 1.6, 2.9, "1 N + 2 B at 1.27–1.48 Å", 4.13], [-2.0, -0.6, 2.8, "1 N + 2 B at 1.27–1.49 Å", 4.13], [-1.1, -1.9, 3.7, "2 N + 2 B at 1.38–1.60 Å", 4.08], [1.6, -0.1, 2.1, "2 N + 1 B at 1.28–1.46 Å", 3.91], [2.1, 0.6, 2.7, "1 B + 2 N at 1.38–1.41 Å", 2.56]]}, "structures_in_r²SCAN": {"about": "Of the main states. Atoms are given in Å from the guest, with z along the line, and at the core y normal to {111}. The crystal's nearest neighbours are 1.56 Å apart. An interstitial's clean site is the six nearest atoms of the clean cell. A Löwdin charge depends on its basis, and suits only a comparison of the two places.", "clean_core": {"period_ang": 2.55, "in_5.11_ang_of_line": {"rings_of_3_4_5_or_7_atoms": {}, "atoms_without_their_four_usual_neighbours": {"B bonded to 3 N": 2, "N bonded to 3 B": 2}}, "shortest_and_longest_bonds_ang": {"B–N": [1.35, 1.72]}, "least_and_greatest_bond_angle_deg": [99, 122]}, "at_the_core": {"ang_from_the_core's_middle": 0.2, "clean_site's_Voronoi_volume_percent_over_the_crystal's": 7.8, "electron's_potential_energy_at_the_clean_site_over_the_far_atoms'_eV": 0.62, "nearest_atoms": "2 N + 2 B at 1.37–1.55 Å", "host_atoms_that_moved_over_0.3_bonds": 0, "Lowdin_charge_e": 0.08, "moment_added_to_the_cell_muB": 1.0, "guest's_Hirshfeld_moment_muB": 0.47, "charge_correction_eV": 0.17, "atoms": ["C 0.00 0.00 0.00", "N 0.44 -0.29 1.26", "N 0.42 -0.32 -1.26", "B -0.80 0.58 -1.20", "B -0.81 0.56 1.20", "B 1.85 0.33 -1.08", "B 0.34 -1.85 1.07", "N -2.14 -0.09 -1.07", "N -0.66 2.04 1.07", "B 1.83 0.34 1.54", "B 0.32 -1.84 -1.54", "N 2.55 -0.20 0.17", "N 1.08 -2.33 -0.18", "N -2.09 -0.09 1.54", "N -0.65 2.00 -1.53", "N 1.68 1.89 -0.73", "N -1.18 -2.23 0.73", "B -2.01 -1.68 -0.76", "B 0.87 2.47 0.76"]}, "in_the_perfect_crystal": {"nearest_atoms": "1 N + 2 B at 1.26–1.48 Å", "host_atoms_that_moved_over_0.3_bonds": 1, "Lowdin_charge_e": 0.16, "moment_added_to_the_cell_muB": 0.0, "relaxation_volume_from_the_cell's_pressure_ang3": 11.6, "atoms": ["C 0.00 0.00 0.00", "N -0.52 -0.74 -0.88", "B -1.01 0.37 1.01", "B 1.44 0.23 -0.28", "B -1.15 0.09 -1.86", "B -0.27 -2.11 -0.58", "N -0.23 -0.33 2.19", "N 1.27 1.79 -0.39", "N -1.02 1.87 0.93", "N 2.10 -0.35 0.94", "B 0.50 2.31 0.89", "B 1.27 0.18 2.18", "N -1.00 1.69 -1.68", "N 1.96 -0.36 -1.66", "N -2.44 -0.32 0.83", "N 0.49 -2.42 0.80"]}}, "run_times": ["r²SCAN relaxation of the host alone in the dipole's cell, with a search for lower electronic states, in our DFT code (576 atoms): 15 s on one H100.", "a search of a defect's sites and shapes, with the learned potential PET-MAD, 2 runs (576 atoms): 753 to 1,227 s each on 16 vCPUs (AMD EPYC 9755).", "r²SCAN relaxation of the defect in the dipole's cell, with a search for lower electronic states, in our DFT code, 19 runs (577 atoms): 16 to 62 s each on one H100.", "relaxations with a learned potential, and not DFT, 19 runs (577 atoms): 11 to 30 s each on one shared H100.", "r²SCAN relaxation of the host after the guest has left, in the dipole's cell, with a search for lower electronic states, in our DFT code, 6 runs (576 atoms): 15 to 23 s each on one H100.", "HSE06 single point of the defect in the dipole's cell, with a search for lower electronic states, in our DFT code, 5 runs (577 atoms): 24 to 25 s each on one H100.", "HSE06 single point of the host alone in the dipole's cell, with a search for lower electronic states, in our DFT code (576 atoms): 22 s on one H100.", "r²SCAN relaxation of carriers that the clean core traps, in the dipole's cell, with a search for lower electronic states, in our DFT code, 8 runs (576 atoms): 23 to 86 s each on one H100.", "HSE06 single point of carriers that the clean core traps, in the dipole's cell, with a search for lower electronic states, in our DFT code (576 atoms): 24 s on one H100.", "dielectric-dependent r²SCAN hybrid single point of the defect in the dipole's cell, with a search for lower electronic states, in our DFT code (577 atoms): 30 s on one H100.", "dielectric-dependent r²SCAN hybrid single point of the host alone in the dipole's cell, with a search for lower electronic states, in our DFT code (576 atoms): 36 s on one H100.", "r²SCAN relaxation of the host alone in the perfect supercell, with a search for lower electronic states, in our DFT code (576 atoms): 13 s on one H100.", "r²SCAN relaxation of the defect in the perfect supercell, with a search for lower electronic states, in our DFT code, 19 runs (577 atoms): 15 to 75 s each on one H100.", "HSE06 single point of the defect in the perfect supercell, with a search for lower electronic states, in our DFT code, 5 runs (577 atoms): 23 to 61 s each on one H100.", "HSE06 single point of the host alone in the perfect supercell, with a search for lower electronic states, in our DFT code (576 atoms): 31 s on one H100.", "dielectric-dependent r²SCAN hybrid single point of the defect in the perfect supercell, with a search for lower electronic states, in our DFT code (577 atoms): 95 s on one H100.", "dielectric-dependent r²SCAN hybrid single point of the host alone in the perfect supercell, with a search for lower electronic states, in our DFT code (576 atoms): 41 s on one H100."]}